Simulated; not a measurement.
{"formula": "MgS", "space_group": "F-43m", "property": "relaxed structure and ground state", "method": {"name": "vdW-DF2", "program": "VASP 6.6.1", "in_general": "The crystal is relaxed with density functional theory in VASP, a plane-wave PAW code, using vdW-DF2, a nonlocal van der Waals functional, with spin. DFT starts from a learned potential's guess (PET-MAD or PET-OMat) where that lies near the starting structure, and from the starting structure too where the guess goes far. A few collinear magnetic orders are tried wherever a moment survives, and the relaxation keeps the starting symmetry unless such an order lowers it. All this is at 0 K, for perfectly ordered crystals, without zero-point energy, spin–orbit coupling or a Hubbard U. VASP gives the energies, forces and stresses, and our own optimiser moves the atoms and the cell, with the stress corrected for the finite cutoff."}, "structure": {"cell": {"a": 5.739}, "sites": [["Mg", "4a", 0, 0, 0], ["S", "4c", 0.25, 0.25, 0.25]], "relaxed_in": "vdW-DF2", "starting_structure": "a calculated one from the Open Quantum Materials Database", "before_relaxation": {"space_group": "F-43m", "cell": {"a": 5.68}, "sites": [["Mg", "4a", 0, 0, 0], ["S", "4c", 0.25, 0.25, 0.25]]}}, "values": {"volume_Å3_per_atom": 23.62, "density_g_per_cm3": 1.98, "formation_energy_eV_per_atom": -1.725, "band_gap_eV": 3.28, "least_direct_gap_eV": 3.28, "magnetic_order": "none"}, "notes_on_the_results": {"notes": ["Relaxed MgS: space group F-43m, 2 atoms in the primitive cell, 23.62 Å³ per atom, 1.98 g/cm³", "Neighbours: Mg has 4 S at 2.48 Å [MgS₄ tetrahedron]. S has 4 Mg at 2.48 Å.", "Formation energy: −1.725 eV per atom, from hcp Mg (space group P6_3/mmc) and orthorhombic S₈ (space group Fddd).", "Magnetism: no moments survive from a start with parallel spins.", "Band gap (vdW-DF2): 3.28 eV, direct, at Γ."]}, "run_times": {"this_calculation": ["VASP, vdW-DF2 single point, 2 runs (2 atoms): 10 s (5×5×5 k-mesh, spin-polarised, light settings) and 15 s (432 k-points) on 16 vCPUs.", "The learned potential PET-OMat, finite-difference Hessian to precondition DFT's relaxation (2 atoms): 7 s on 4 vCPUs (Intel Xeon).", "VASP, vdW-DF2 relaxation (2 atoms, 5×5×5 k-mesh, 4 steps): 25 s on 16 vCPUs (Intel Xeon).", "VASP, vdW-DF2 single point with band energies (2 atoms, 6×6×6 k-mesh, bands at 82 k-points): 27 s on 16 vCPUs (Intel Xeon).", "Together these used 21 vCPU-minutes."]}}